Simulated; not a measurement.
{"formula": "ScV2Ni9", "space_group": "P4/mmm", "property": "relaxed structure and formation energy", "method": {"name": "r²SCAN", "program": "dft", "known_error": "On magnetic metals in our tests, it missed measured formation enthalpies by 0.08 eV per atom and volumes by 2% on average. Its competing phases and elements may have used any of our builds. Put on one zero, their energies agreed within 0.13 meV per atom in nine of ten, but about one magnetic run in fifty ended in another state."}, "notes": ["A learned potential took the relaxation's first steps, and DFT finished it. No distortion of lower symmetry was looked for, except any that an order of spins or orbitals brings, so the crystal may be unstable against one.", "The hull is built from a list of measured and predicted phases of these elements, in the same method. Most of those were relaxed by a learned potential and then loosely by DFT, which in a few left the potential's cell as it was.", "In our tests the cohesive energies of 22 transition metals missed by 0.4 eV per atom on average, and a compound carries its elements' errors in proportion.", "The states at the Fermi level are averaged over about 0.1 eV.", "A label such as Ni1 counts that element's sites, in the structure's order.", "Our list of phases has no other structure of this formula, so none was compared.", "r²SCAN can give a metal moments that are too large, or that the real one lacks, and can choose the wrong order."], "caution": "Some of these results are doubtful; see the notes after them.", "structure": {"cell": {"a": 3.566, "c": 10.742}, "sites": [["Sc", "1a", 0, 0, 0], ["V", "2g", 0, 0, 0.3351], ["Ni", "1c", 0.5, 0.5, 0], ["Ni", "2e", 0, 0.5, 0.5], ["Ni", "2h", 0.5, 0.5, 0.3394], ["Ni", "4i", 0, 0.5, 0.1795]], "relaxed_in": "r²SCAN", "before_relaxation": {"source": "a calculated one from the Alexandria database", "space_group": "P4/mmm", "cell": {"a": 3.607, "c": 10.848}, "sites": [["Sc", "1a", 0, 0, 0], ["V", "2g", 0, 0, 0.3349], ["Ni", "1c", 0.5, 0.5, 0], ["Ni", "2e", 0, 0.5, 0.5], ["Ni", "2h", 0.5, 0.5, 0.3397], ["Ni", "4i", 0, 0.5, 0.1797]]}}, "values": {"formation_energy_eV_per_atom": -0.248, "energy_above_hull_meV_per_atom": 34, "cohesive_energy_eV_per_atom": 4.85, "band_gap_eV": 0.0, "states_at_fermi_level_per_eV_per_atom": 0.77, "unenhanced_sommerfeld_coefficient_mJ_per_K2_per_mol_of_atoms": 1.82, "density_g_per_cm3": 8.21, "volume_Å3_per_atom": 11.39, "magnetic_order": "antiferromagnetic", "kind_of_order_is_decided_in_this_method": false, "net_moment_μB_per_formula_unit": 0.0, "dimensions_of_bonding": 3, "is_polar": false, "nearest_neighbours_Å": {"V–Ni": 2.44, "Ni–Ni": 2.48, "Sc–Ni": 2.52}, "neighbours": {"Sc": "12 Ni (4 at 2.52 and 8 at 2.63 Å) [cuboctahedron]", "V": "12 Ni (4 at 2.44, 4 at 2.51 and 4 at 2.52 Å) [cuboctahedron]", "Ni1": "4 Sc at 2.52 Å and 8 Ni at 2.63 Å [cuboctahedron]", "Ni2": "8 Ni (4 at 2.48 and 4 at 2.52 Å) and 4 V at 2.51 Å [cuboctahedron]", "Ni3": "8 Ni at 2.48 Å and 4 V at 2.52 Å [cuboctahedron]", "Ni4": "2 V at 2.44 Å, 8 Ni (2 at 2.48, 4 at 2.52 and 2 at 2.63 Å) and 2 Sc at 2.63 Å [cuboctahedron]"}, "shortest_distances_of_other_pairs_Å": {"V–V": 3.54, "Sc–Sc": 3.57, "Sc–V": 3.6}, "lowest_mixture_of_other_formulas": [{"formula": "VNi3", "space_group": "I4/mmm", "share_of_atoms": 0.667, "formation_energy_eV_per_atom": -0.223, "structure_is_from": "the Materials Project"}, {"formula": "ScNi3", "space_group": "R-3m", "share_of_atoms": 0.333, "formation_energy_eV_per_atom": -0.401, "structure_is_by_analogy": true}], "energy_above_that_mixture_meV_per_atom": 34}, "notes_on_the_results": {"notes": ["The formation energy is relative to hcp Sc (ferromagnetic in r²SCAN, unlike the real metal; the moments lower that metal by about 40 meV per Sc atom), bcc V and ferromagnetic fcc Ni.", "The magnetic order is undecided, since the lowest states are too close to rank with confidence."]}, "run_times": {"relaxation_and_ground_state": ["The learned potential PET-OMat, first guess at the structure, which DFT may not use (12 atoms): 11 s on 4 vCPUs (AMD EPYC).", "r²SCAN single point, 6 runs (12 atoms): from 13 s (324 k-points, light settings) to 30 s (324 k-points, spin-polarised, light settings) on 4 vCPUs, summing to 2.2 min.", "r²SCAN single point, 13 runs (spin-polarised): from 8 s (24 atoms, 162 k-points, light settings) to 61 s (48 atoms, 96 k-points, light settings) on 16 vCPUs (AMD EPYC), summing to 5.0 min.", "r²SCAN relaxation (12 atoms, 288 k-points, spin-polarised, 5 steps): 13 s on 16 vCPUs (AMD EPYC).", "r²SCAN single point with band energies (24 atoms, 300 k-points, bands at 102 k-points, spin-polarised): 76 s on 16 vCPUs (AMD EPYC).", "Together these used 1.9 vCPU-hours."]}}